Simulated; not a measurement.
{"formula": "BaMg(CO3)2", "space_group": "R-3c", "property": "point defect", "of": {"defect": "F on O's site"}, "method": {"name": "HSE06 supercell at one k-point, with the atoms held where r²SCAN left them after a search in PBEsol, and corrected for its size", "program": "VASP 6.6.1, with our DFT code for the band gap and the permittivities, and pydefect 0.10.1 for the correction"}, "notes": ["Charges from +1 to −1 were calculated, in a supercell of 80 atoms whose images lie 10.0 Å apart. There, at one mean-value k-point, away from Γ, VASP relaxed ten defect structures with PBEsol, and then, with r²SCAN, the best at each charge that the defect held. A relaxation stops, often at its first step in the second functional, once it is predicted to gain under 4 meV more in the first or 8 meV in the second, and that gain is counted. One that runs out of steps may have up to 50 meV left. The size correction (after Kumagai and Oba) uses a static permittivity of 8.6 to 13.8 by axis.", "Only the nearest neighbours are listed, so longer bonds may be left out.", "The remaining notes are on the crystal's structure and ground state.", "The gap in r²SCAN is typically 20 to 30% too narrow, by our tests."], "caution": "Some of these results are doubtful; see the notes after them.", "values": {"host_band_gap_eV": 6.28, "stable_charges": [1, -1], "further_charges_may_be_stable": true, "transition_levels": [{"charges": "+1/-1", "above_valence_band_eV": 3.48, "below_conduction_band_eV": 2.79}]}, "structure": {"cell": {"a": 5.025, "c": 33.491}, "sites": [["Ba", "6a", 0, 0, 0.25], ["Mg", "6b", 0, 0, 0], ["C", "12c", 0, 0, 0.1306], ["O", "36f", 0.0418, 0.482, 0.2962]], "relaxed_in": "r²SCAN", "starting_structure": "a calculated one from the Materials Project"}, "ground_state": {"method": "r²SCAN", "program": "our DFT code", "energy_above_hull_meV_per_atom": 1, "magnetic_order": "none"}, "notes_on_the_results": {"notes": ["VASP then ran HSE06 on three of the defect's structures and on the perfect cell, with the atoms held. Those are the states that were stable in r²SCAN or might become so, and the hybrid hasn't tested any other charge. The valence-band top is the perfect cell's highest level, moved by r²SCAN's step from its k-point to the true top, and the gap of 6.3 eV is HSE06's by our DFT code.", "As the Fermi level rises through the gap, the defect's charge goes from +1 to −1. (+1/−1) lies 3.48 eV above the valence-band top and 2.79 eV below the conduction-band bottom. It takes more than one electron at once, but there the charge 0 lies 0.05 eV higher, so near that a negative U isn't shown.", "Counting from the valence-band top, the study from r²SCAN's energies, in the same gap, has (+1/0) at 3.27 eV; (0/−1) at 3.46 eV.", "At a charge of +1, it has 1 C at 1.46 Å and 1 Mg at 2.21 Å, where O had 1 C at 1.28 Å and 1 Mg at 2.06 Å. At a charge of −1, it has 1 Mg at 1.94 Å, 1 C at 2.59 Å and 2 Ba at 2.60 to 2.67 Å, where O had 1 C at 1.28 Å, 1 Mg at 2.06 Å and 1 Ba at 2.79 Å, and lies 0.8 Å off the site, and one C atom has moved 0.8 Å away from the defect's site.", "HSE06 often makes so wide a gap too narrow, by a few tenths of an eV or, in the widest, by over 2 eV, so levels may lie further from one edge or both than is given, and one just inside the true gap may be missed."], "on_the_method": {"known_error": "Twenty donors' levels were 0.13 eV from measured ones on average, but the eight deeper than 0.1 eV were 0.3 off and the worst 1.2."}}, "run_times": {"this_property": ["Our DFT code, r²SCAN single point (20 atoms, 49 k-points): 8 s on 4 vCPUs (AMD EPYC).", "Our DFT code, HSE06 single point (20 atoms, 25 k-points): 23 s on 16 vCPUs (AMD EPYC).", "Our DFT code, r²SCAN single point with band energies (20 atoms, 100 k-points, bands at 4 k-points): 11 s on 4 vCPUs (AMD EPYC).", "Our DFT code, r²SCAN DFPT Γ-point phonons, permittivity and Born charges with their ground state (20 atoms, 49 k-points, further k-points of its own for the field's response): 29 s on 16 vCPUs (AMD EPYC).", "pydefect, finite-size charge corrections, 11 runs: 2 to 3 s each on 4 vCPUs, summing to 24 s.", "Its runs, timed or not, include those on the perfect crystal, and the semilocal search for the defect's structures."]}}